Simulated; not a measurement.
{"formula": "NiCo4VS8", "space_group": "R3m", "property": "refractive index and optical absorption", "method": {"name": "r²SCAN by independent particles, moved to HSE06's gap, without excitons, local fields, phonons or spin–orbit coupling", "program": "dft", "known_error": "We have no test on magnets, and in our tests on 54 other crystals with direct gaps over 1.2 eV, it missed the refractive index measured below the gap by 3% on average."}, "notes": ["In a magnet one shift for all transitions is crude, and those within an ion's own shell, which colour many such crystals, are missing. Its magnetic order, with its orbitals, has less symmetry than the given structure, and so adds to any difference between polarisations. Domains, or warmth, would average that part out.", "HSE06 can open a false gap in a magnetic chalcogenide, pnictide or intermetallic compound of V, Cr, Fe, Co or Ni that is really a metal, or make a real gap far too wide: in one of our tests three times the measured one.", "The onsets share the error of HSE06's gap. In our tests on 44 magnetic insulators of 3d metals, HSE06 missed the measured gap, mostly an edge of absorption, by 0.7 eV on average, and was usually too wide.", "The remaining notes are on the crystal's structure and ground state.", "r²SCAN's large moments can open a gap in a chalcogenide or pnictide of Fe, Co or Ni that is really a metal, as FeSe is, though a real gap may also be over twice as wide.", "r²SCAN can choose the wrong magnetic order, or give one to a crystal that really has none."], "caution": "Some of these results are doubtful; see the notes after them.", "structure": {"cell": {"a": 6.792, "c": 15.789}, "sites": [["Ni", "3a", 0, 0, 0], ["Co", "3a", 0, 0, 0.2437], ["Co", "9b", 0.1697, 0.8303, 0.4551], ["V", "3a", 0, 0, 0.6521], ["S", "3a", 0, 0, 0.3834], ["S", "3a", 0, 0, 0.864], ["S", "9b", 0.1661, 0.8339, 0.7149], ["S", "9b", 0.1839, 0.8161, 0.2041]], "relaxed_in": "r²SCAN", "starting_structure": "a calculated one from the Alexandria database"}, "values": {"refractive_index_at_long_wavelengths": 4.78, "electronic_permittivity": 22.9, "refractive_index_at_589_nm": 3.9, "refractive_index_at_589_nm_by_polarisation": {"across c": 4.19, "along c": 3.27}, "birefringence_at_long_wavelengths": 0.162, "birefringence_at_589_nm": 0.975, "abbe_number": null, "onset_of_direct_absorption_at_1_per_μm_eV": 0.73, "onset_above_band_gap_eV": 0.2, "onset_of_direct_absorption_at_10_per_μm_eV": 0.92, "direct_absorption_at_589_nm_per_μm": 49, "efficiency_of_an_ideal_solar_cell_0.5_μm_thick_by_direct_absorption_percent": 14.6}, "ground_state": {"method": "r²SCAN", "program": "dft", "energy_above_hull_meV_per_atom": 29, "magnetic_order": "antiferromagnetic", "kind_of_order_is_decided_in_this_method": false}, "notes_on_the_results": {"notes": ["Every transition is moved up by 0.20 eV, which makes the least direct gap 0.64 eV, as in HSE06. The band gap in HSE06 is 0.53 eV, and without phonons nothing is absorbed between the two.", "The transition across r²SCAN's least direct gap is forbidden or nearly so: its Kane energy 2|p|²/m is under 0.01 eV. The first transition at that point whose mean Kane energy is 1 eV or more lies 2.16 eV higher.", "Some polarisation reaches 1 per μm at 0.65 eV, and at 0.79 eV all of them do, a spread of 0.14 eV. By axis, it is first reached at 0.78 eV across c and 0.65 eV along c.", "Up to 8 eV, the mean ε₂, smoothed by 0.1 eV, has a peak of 22 at 1.1 eV.", "Light of 589 nm lies above the direct gap, so the index there is the real part of a complex one, which we haven't tested and which can change fast with the wavelength. The mean index doesn't rise from 656 nm to 486, where it is 4.04 and 3.24, so it has no Abbe number.", "Sunlight (AM1.5G) offers 65.7 mA/cm² above the band gap of 0.53 eV, of which a film 500 nm thick on a mirror, with no reflection at its front, absorbs 59.2 by direct transitions. With only the radiative loss of a perfect absorber with that gap, a film's efficiency would be 14.6%.", "The order of its spins splits polarisations that the given structure makes alike, so the spread of the onsets is unsure, and the birefringence may owe something to that order.", "The remaining notes are on the crystal's structure and ground state.", "The magnetic order is undecided, since the states that were compared may fill their orbitals differently."]}, "run_times": {"this_property": ["HSE06 single point with band energies, 2 runs (28 atoms, 24 k-points, spin-polarised): 5.1 min (bands at 6 k-points) and 5.3 min (bands at 5 k-points) on 16 vCPUs (AMD EPYC).", "PBEsol+U single point, 4 runs (28 atoms, 8 k-points, spin-polarised): 16 to 26 s each on 4 vCPUs (AMD EPYC), summing to 90 s.", "PBEsol+U search for the lowest filling of the orbitals (28 atoms, 8 k-points, spin-polarised, light settings): 4.2 min on 4 vCPUs (AMD EPYC).", "HSE06 single point with band energies (28 atoms, 24 k-points, bands at 6 k-points, spin-polarised): 43 min on 16 vCPUs (AMD EPYC).", "r²SCAN single point with independent-particle optics (28 atoms, 224 k-points, 112-point k-mesh for the optics, 295 bands, k·p interpolation between the k-points, spin-polarised): 6.8 min on 16 vCPUs (AMD EPYC).", "r²SCAN single point with independent-particle optics (28 atoms, 224 k-points, 1 k-point for the optics, 93 empty bands, spin-polarised): 10 min on 16 vCPUs (AMD EPYC).", "Together these used 19 vCPU-hours."]}}